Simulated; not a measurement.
{"material": "MoRh₃ on β-Ga₂O₃(100)", "family": "contacts to zinc oxide and gallium oxide", "design": {"semiconductor": "beta-Ga2O3", "face": "(100)", "contact": "MoRh3"}, "name": "MoRh₃ on β-Ga₂O₃(100)", "semiconductor": "beta-Ga2O3", "semiconductor_face": "(100)", "contact": "MoRh3", "contact_structure": "relaxed from COD 1523677", "contact_space_group": "P6_3/mmc", "spin": "none, so any magnetic order is left out", "terminating_element": null, "segregated_element": null, "method": "Periodic cells of alternating semiconductor and contact, each with two interfaces and its own orientation of the contact, which takes the strain. The learned potential PET-MAD chose each cell's endings and arrangement. The DFT code then relaxed all but the semiconductor's middle in r²SCAN (PAW, 480 eV). A barrier joins r²SCAN's Fermi level to the bulk's HSE06 band edges through the electrostatic potential in that middle. It and the interface energy are means of the cell's two interfaces. The interface energy is against the bulk semiconductor and the strained contact, whose strain energy is the learned potential's, at the chemical potentials given, which are in the middle of any range that is left free, and against the pure element for any added atoms. That with no reservoir has each cell at the potentials that favour it least, of those that the two crystals allow. A relaxation has settled once its forces are under 0.12 eV/Å and the next step promises under 0.03 eV, or once they are under 0.35 eV/Å and two steps have gained under 0.03 eV.", "check_against_measurements": {"summary": "This method failed its comparison with measurements on such contacts. Against published electron barriers of 28 contacts on ZnO and β-Ga₂O₃, it was 0.57 eV off (root mean square), and 0.28 eV too low on average. The difference between two contacts was 0.75 eV off, which is worse than the 0.25 eV of predicting none, as it makes barriers vary with the metal far more than measured ones do. Compounds and interface energies are unchecked. That comparison came before the search was made to favour stoichiometric faces, and a rerun of most of its cases was still worse than predicting none. The calculated gaps of ZnO and β-Ga₂O₃ are only 2.50 and 4.19 eV, against a measured 3.35 (as quoted in Allen's thesis, University of Canterbury, 2008) and 4.88 (as quoted by Mock et al., Physical Review B 96, 245205, 2017), so hole barriers are probably too low. So these values are this method's, and aren't known to be a real contact's.", "properties": {}}, "notes": ["every interface is clean and at 0 K; the search lets the outer 3 to 4 Å of each crystal mix, which for a reactive metal can take up most or all of the contact, as that may be only 11 Å thick", "the search is short and can miss the lowest arrangement, and the barriers have no image lowering or band bending", "the k-mesh is shifted to leave out the zone's centre, so states at a band's very edge aren't sampled; a negative barrier means that the Fermi level lies in the band, and its size is rough", "in choosing the cells, any more or less O than a stoichiometric face has was priced at whichever end of the semiconductor's range of chemical potentials favours it least"], "caution": "Some of these results are doubtful; see the notes after them.", "electron_barrier_eV": 0.42, "hole_barrier_eV": 3.77, "hse06_band_gap_eV": 4.19, "interface_energy_J_per_m2": 2.42, "interface_energy_with_no_reservoir_J_per_m2": 2.48, "values_are": "means over the cells", "cells_without_a_result": 0, "barrier_standard_error_eV": 0.16, "barrier_standard_error_is": "from the 0.27 eV by which such a contact's cells usually scatter", "chemical_potentials_against_the_elements_eV": {"Ga": -2.61, "O": -1.74, "Mo": -0.52, "Rh": -0.17}, "cells": [{"contact_face": "(10-11)", "contact_strains_percent": [6.4, -5.3], "area_angstrom2": 70.6, "formula": "Ga64Mo16O96Rh56", "electron_barrier_eV": 0.27, "hole_barrier_eV": 3.91, "interface_energy_J_per_m2": 2.19, "k_mesh": [6, 2, 1], "largest_force_eV_per_angstrom": 0.112, "relaxation_settled": true, "thickest_mixed_layer_angstrom": 0.0, "contact_atoms": 72, "contact_atoms_over_3.6_angstrom_from_the_semiconductors": 56, "structure_from_the_learned_potential": {"lattice_angstrom": [[0.0, 5.808, 0.0], [-12.153, 0.0, 0.0], [4.975, -1.463, 39.135]], "species": ["Rh", "Rh", "Rh", "Rh", "Rh", "Rh", "Mo", "Mo", "Rh", "Rh", "Mo", "Mo", "Rh", "Rh", "Rh", "Rh", "Rh", "Rh", "Rh", "Rh", "O", "O", "O", "Ga", "O", "O", "O", "O", "Ga", "O", "Ga", "Ga", "Ga", "Ga", "Ga", "Ga", "O", "O", "O", "O", "O", "O", "O", "O", "Ga", "Ga", "Ga", "Ga", "Ga", "Ga", "Ga", "Ga", "O", "O", "O", "O", "O", "O", "O", "O", "O", "O", "O", "O", "O", "O", "O", "O", "Ga", "Ga", "Ga", "Ga", "Ga", "Ga", "Ga", "Ga", "O", "O", "O", "O", "O", "O", "O", "O", "Ga", "Ga", "Ga", "Ga", "Ga", "Ga", "Ga", "Ga", "O", "O", "O", "O", "O", "O", "O", "O", "O", "O", "O", "O", "O", "O", "O", "O", "Ga", "Ga", "Ga", "Ga", "Ga", "Ga", "Ga", "Ga", "O", "O", "O", "O", "O", "O", "O", "O", "Ga", "Ga", "Ga", "Ga", "Ga", "Ga", "Ga", "Ga", "O", "O", "O", "O", "O", "O", "O", "O", "O", "O", "O", "O", "O", "O", "O", "O", "Ga", "Ga", "Ga", "Ga", "Ga", "Ga", "Ga", "Ga", "O", "O", "O", "O", "O", "O", "O", "O", "Ga", "Ga", "Ga", "Ga", "Ga", "Ga", "O", "O", "Ga", "O", "O", "O", "Ga", "O", "O", "O", "Rh", "Rh", "Rh", "Rh", "Rh", "Rh", "Rh", "Rh", "Mo", "Mo", "Rh", "Rh", "Mo", "Mo", "Rh", "Rh", "Rh", "Rh", "Rh", "Rh", "Rh", "Rh", "Rh", "Rh", "Mo", "Mo", "Rh", "Rh", "Rh", "Rh", "Mo", "Mo", "Rh", "Rh", "Rh", "Rh", "Rh", "Rh", "Rh", "Rh", "Mo", "Mo", "Rh", "Rh", "Rh", "Rh", "Mo", "Mo", "Rh", "Rh", "Rh", "Rh"], "cartesian_positions_angstrom": [[-10.408, 4.425, -16.113], [-4.328, 1.513, -16.087], [-10.366, 1.497, -16.089], [-4.291, 4.403, -16.073], [-0.106, 2.933, -14.992], [-6.201, 0.026, -14.982], [-6.193, 2.981, -14.932], [-0.115, 0.077, -14.901], [-8.743, 3.023, -14.65], [-2.668, 0.109, -14.602], [-8.748, 5.772, -14.529], [-2.65, 2.864, -14.456], [-10.498, 1.455, -13.404], [-10.606, 4.435, -13.398], [-4.467, 4.344, -13.394], [-4.571, 1.534, -13.387], [-7.314, 1.479, -13.096], [-1.176, 4.36, -13.053], [-7.206, 4.427, -13.035], [-1.077, 1.551, -12.999], [-10.537, 1.629, -11.102], [-10.554, 4.234, -11.084], [-4.561, 1.629, -11.067], [-12.138, 2.934, -10.998], [-4.554, 4.224, -11.042], [-7.585, 1.649, -10.926], [-1.631, 1.595, -10.904], [-1.605, 4.238, -10.891], [-6.046, 2.923, -10.793], [-7.592, 4.209, -10.892], [-3.058, 2.922, -10.804], [-9.104, 2.929, -10.773], [-10.616, 0.033, -10.119], [-4.553, 0.028, -10.084], [-7.592, 0.033, -9.966], [-1.543, 0.018, -9.942], [-12.106, 0.056, -9.058], [-6.042, 0.054, -9.019], [-12.127, 2.9, -9.03], [-9.142, 0.056, -9.024], [-3.093, 0.053, -8.989], [-6.057, 2.904, -8.891], [-3.07, 2.902, -8.903], [-9.117, 2.901, -8.89], [-1.49, 2.919, -7.93], [-10.665, 2.927, -7.876], [-7.591, 2.93, -7.835], [-4.552, 2.93, -7.803], [-12.145, 5.757, -7.053], [-9.132, 5.749, -7.041], [-6.068, 5.754, -7.028], [-3.037, 5.742, -7.032], [-1.503, 4.545, -7.089], [-7.596, 4.562, -7.036], [-10.644, 4.535, -7.016], [-4.56, 4.541, -6.962], [-1.503, 1.345, -6.943], [-7.594, 1.336, -6.911], [-10.643, 1.345, -6.911], [-4.56, 1.334, -6.88], [-3.017, 0.15, -5.077], [-0.007, 0.15, -5.081], [-9.12, 0.151, -5.078], [-6.084, 0.154, -5.065], [-3.038, 2.77, -4.931], [0.0, 2.77, -4.931], [-9.115, 2.77, -4.931], [-6.076, 2.77, -4.931], [-1.519, 1.561, -4.864], [-10.634, 1.561, -4.864], [-7.596, 1.561, -4.864], [-4.557, 1.561, -4.864], [-3.038, 4.38, -4.054], [0.0, 4.38, -4.054], [-9.115, 4.38, -4.054], [-6.076, 4.38, -4.054], [-1.519, 4.423, -3.02], [-10.634, 4.423, -3.02], [-7.596, 4.423, -3.02], [-4.557, 4.423, -3.02], [-1.519, 1.426, -2.931], [-10.634, 1.426, -2.931], [-7.596, 1.426, -2.931], [-4.557, 1.426, -2.931], [0.0, 1.469, -1.897], [-9.115, 1.469, -1.897], [-6.076, 1.469, -1.897], [-3.038, 1.469, -1.897], [-1.519, 4.288, -1.087], [-10.634, 4.288, -1.087], [-7.596, 4.288, -1.087], [-4.557, 4.288, -1.087], [0.0, 3.079, -1.02], [-9.115, 3.079, -1.02], [-6.076, 3.079, -1.02], [-3.038, 3.079, -1.02], [0.0, 5.69, -0.913], [-9.115, 5.69, -0.913], [-6.076, 5.69, -0.913], [-3.038, 5.69, -0.913], [-1.519, 4.504, 0.913], [-10.634, 4.504, 0.913], [-7.596, 4.504, 0.913], [-4.557, 4.504, 0.913], [-1.519, 1.308, 1.02], [-10.634, 1.308, 1.02], [-7.596, 1.308, 1.02], [-4.557, 1.308, 1.02], [0.0, 0.099, 1.087], [-9.115, 0.099, 1.087], [-6.076, 0.099, 1.087], [-3.038, 0.099, 1.087], [-1.519, 2.918, 1.897], [-10.634, 2.918, 1.897], [-7.596, 2.918, 1.897], [-4.557, 2.918, 1.897], [0.0, 2.961, 2.931], [-9.115, 2.961, 2.931], [-6.076, 2.961, 2.931], [-3.038, 2.961, 2.931], [0.0, 5.772, 3.02], [-9.115, 5.772, 3.02], [-6.076, 5.772, 3.02], [-3.038, 5.772, 3.02], [-10.634, 0.006, 4.054], [-7.596, 0.006, 4.054], [-4.557, 0.006, 4.054], [-1.519, 0.006, 4.054], [0.0, 2.826, 4.864], [-9.115, 2.826, 4.864], [-6.076, 2.826, 4.864], [-3.038, 2.826, 4.864], [-10.634, 1.616, 4.931], [-7.596, 1.616, 4.931], [-4.557, 1.616, 4.931], [-1.519, 1.616, 4.931], [-10.629, 4.236, 5.079], [-7.588, 4.236, 5.081], [-4.577, 4.236, 5.078], [-1.512, 4.233, 5.066], [-3.034, 3.051, 6.88], [-9.106, 3.041, 6.911], [-0.001, 3.052, 6.91], [-6.091, 3.039, 6.943], [-3.036, 5.652, 6.966], [-9.104, 5.659, 7.018], [0.0, 5.633, 7.041], [-6.092, 5.646, 7.092], [-4.559, 4.451, 7.033], [-1.528, 4.442, 7.028], [-10.617, 4.447, 7.042], [-7.605, 4.437, 7.053], [-3.043, 1.457, 7.803], [-0.004, 1.46, 7.836], [-9.082, 1.46, 7.876], [-6.104, 1.465, 7.929], [-10.631, 1.488, 8.888], [-4.525, 1.482, 8.903], [-1.539, 1.483, 8.89], [-4.501, 4.321, 8.991], [-10.604, 4.329, 9.025], [-1.551, 4.334, 9.021], [-7.62, 1.483, 9.026], [-7.641, 4.33, 9.058], [-6.052, 4.356, 9.945], [-12.154, 4.363, 9.969], [-3.041, 4.353, 10.087], [-9.131, 4.359, 10.123], [-10.645, 1.462, 10.772], [-4.538, 1.458, 10.805], [-5.971, 0.135, 10.884], [-12.161, 0.18, 10.904], [-1.549, 1.455, 10.792], [-5.991, 2.772, 10.909], [-12.157, 2.737, 10.912], [-3.036, 0.158, 11.046], [-7.611, 1.469, 10.994], [-3.04, 2.75, 11.065], [-9.207, 0.159, 11.08], [-9.196, 2.759, 11.106], [-6.522, 0.083, 13.0], [-0.394, 2.964, 13.048], [-6.431, 2.892, 13.06], [-0.298, 5.82, 13.088], [-3.033, 0.065, 13.387], [-3.129, 2.875, 13.401], [-9.152, 2.968, 13.405], [-9.248, 5.796, 13.407], [-4.948, 1.402, 14.456], [-11.001, 4.32, 14.528], [-4.933, 4.447, 14.602], [-11.015, 1.548, 14.649], [-7.484, 4.415, 14.904], [-1.407, 1.504, 14.934], [-1.397, 4.379, 14.986], [-7.492, 1.471, 14.996], [-3.305, 2.94, 16.078], [-9.384, 5.841, 16.094], [-3.277, 0.049, 16.089], [-9.35, 2.959, 16.112], [-11.917, 2.995, 16.675], [-5.841, 0.091, 16.641], [-11.931, 5.799, 16.648], [-5.856, 2.893, 16.616], [-1.711, 4.393, 17.698], [-7.778, 1.488, 17.7], [-1.669, 1.499, 17.726], [-7.736, 4.406, 17.731], [-4.234, 4.395, 18.189], [-10.305, 1.49, 18.205], [-4.192, 1.5, 18.214], [-10.261, 4.405, 18.231], [-6.12, 0.075, 19.312], [-0.042, 2.978, 19.326], [-6.121, 2.916, 19.313], [-0.043, 5.821, 19.326], [-2.586, 2.978, 19.809], [-8.66, 0.076, 19.823], [-2.581, 5.821, 19.816], [-8.656, 2.916, 19.828], [-4.516, 4.411, 20.907], [-10.585, 1.505, 20.924], [-4.473, 1.487, 20.932], [-10.544, 4.393, 20.949], [-7.042, 4.413, 21.406], [-0.956, 1.505, 21.412], [-6.999, 1.482, 21.436], [-0.912, 4.388, 21.44], [-8.94, 0.095, 22.494], [-2.864, 2.998, 22.458], [-8.918, 2.895, 22.522], [-2.843, 5.801, 22.492]]}, "structure_relaxed_in_r2scan": {"lattice_angstrom": [[0.0, 5.808, 0.0], [-12.153, 0.0, 0.0], [4.613, -1.474, 38.94]], "species": ["Rh", "Rh", "Rh", "Rh", "Rh", "Rh", "Mo", "Mo", "Rh", "Rh", "Mo", "Mo", "Rh", "Rh", "Rh", "Rh", "Rh", "Rh", "Rh", "Rh", "O", "O", "O", "Ga", "O", "O", "O", "O", "Ga", "O", "Ga", "Ga", "Ga", "Ga", "Ga", "Ga", "O", "O", "O", "O", "O", "O", "O", "O", "Ga", "Ga", "Ga", "Ga", "Ga", "Ga", "Ga", "Ga", "O", "O", "O", "O", "O", "O", "O", "O", "O", "O", "O", "O", "O", "O", "O", "O", "Ga", "Ga", "Ga", "Ga", "Ga", "Ga", "Ga", "Ga", "O", "O", "O", "O", "O", "O", "O", "O", "Ga", "Ga", "Ga", "Ga", "Ga", "Ga", "Ga", "Ga", "O", "O", "O", "O", "O", "O", "O", "O", "O", "O", "O", "O", "O", "O", "O", "O", "Ga", "Ga", "Ga", "Ga", "Ga", "Ga", "Ga", "Ga", "O", "O", "O", "O", "O", "O", "O", "O", "Ga", "Ga", "Ga", "Ga", "Ga", "Ga", "Ga", "Ga", "O", "O", "O", "O", "O", "O", "O", "O", "O", "O", "O", "O", "O", "O", "O", "O", "Ga", "Ga", "Ga", "Ga", "Ga", "Ga", "Ga", "Ga", "O", "O", "O", "O", "O", "O", "O", "O", "Ga", "Ga", "Ga", "Ga", "Ga", "Ga", "O", "O", "Ga", "O", "O", "O", "Ga", "O", "O", "O", "Rh", "Rh", "Rh", "Rh", "Rh", "Rh", "Rh", "Rh", "Mo", "Mo", "Rh", "Rh", "Mo", "Mo", "Rh", "Rh", "Rh", "Rh", "Rh", "Rh", "Rh", "Rh", "Rh", "Rh", "Mo", "Mo", "Rh", "Rh", "Rh", "Rh", "Mo", "Mo", "Rh", "Rh", "Rh", "Rh", "Rh", "Rh", "Rh", "Rh", "Mo", "Mo", "Rh", "Rh", "Rh", "Rh", "Mo", "Mo", "Rh", "Rh", "Rh", "Rh"], "cartesian_positions_angstrom": [[-10.194, 4.356, -16.029], [-4.131, 1.467, -16.025], [-10.202, 1.496, -16.029], [-4.138, 4.385, -16.021], [0.071, 2.931, -14.929], [-6.028, 0.027, -14.922], [-5.994, 2.921, -14.83], [0.064, 0.016, -14.822], [-8.528, 2.907, -14.529], [-2.464, 0.006, -14.526], [-8.571, 5.846, -14.44], [-2.458, 2.947, -14.406], [-10.378, 1.433, -13.365], [-10.344, 4.428, -13.365], [-4.318, 4.351, -13.364], [-4.285, 1.515, -13.365], [-7.0, 1.413, -12.97], [-0.91, 4.322, -12.962], [-7.024, 4.434, -12.978], [-0.928, 1.531, -12.978], [-10.503, 1.618, -11.032], [-10.505, 4.237, -11.014], [-4.555, 1.627, -11.01], [-12.091, 2.921, -11.018], [-4.554, 4.241, -10.986], [-7.62, 1.645, -10.857], [-1.65, 1.597, -10.885], [-1.65, 4.264, -10.868], [-6.051, 2.934, -10.85], [-7.619, 4.217, -10.84], [-3.054, 2.931, -10.827], [-9.088, 2.928, -10.743], [-10.614, 0.03, -10.065], [-4.556, 0.038, -10.035], [-7.604, 0.032, -9.941], [-1.562, 0.03, -9.94], [-12.125, 0.049, -9.018], [-6.057, 0.047, -8.971], [-12.122, 2.913, -9.002], [-9.14, 0.054, -8.952], [-3.092, 0.06, -8.932], [-6.056, 2.918, -8.896], [-3.062, 2.914, -8.885], [-9.111, 2.91, -8.837], [-1.489, 2.929, -7.938], [-10.663, 2.936, -7.864], [-7.571, 2.937, -7.839], [-4.553, 2.936, -7.825], [-12.148, 5.759, -7.052], [-9.126, 5.741, -7.027], [-6.067, 5.751, -7.024], [-3.041, 5.735, -7.025], [-1.502, 4.54, -7.034], [-7.589, 4.55, -6.973], [-10.648, 4.536, -6.965], [-4.565, 4.531, -6.923], [-1.504, 1.354, -6.906], [-7.587, 1.345, -6.87], [-10.644, 1.352, -6.872], [-4.566, 1.345, -6.849], [-3.02, 0.159, -5.042], [-0.007, 0.159, -5.039], [-9.118, 0.159, -5.04], [-6.078, 0.164, -5.026], [-3.038, 2.77, -4.931], [0.0, 2.77, -4.931], [-9.115, 2.77, -4.931], [-6.076, 2.77, -4.931], [-1.519, 1.561, -4.864], [-10.634, 1.561, -4.864], [-7.596, 1.561, -4.864], [-4.557, 1.561, -4.864], [-3.038, 4.38, -4.054], [0.0, 4.38, -4.054], [-9.115, 4.38, -4.054], [-6.076, 4.38, -4.054], [-1.519, 4.423, -3.02], [-10.634, 4.423, -3.02], [-7.596, 4.423, -3.02], [-4.557, 4.423, -3.02], [-1.519, 1.426, -2.931], [-10.634, 1.426, -2.931], [-7.596, 1.426, -2.931], [-4.557, 1.426, -2.931], [0.0, 1.469, -1.897], [-9.115, 1.469, -1.897], [-6.076, 1.469, -1.897], [-3.038, 1.469, -1.897], [-1.519, 4.288, -1.087], [-10.634, 4.288, -1.087], [-7.596, 4.288, -1.087], [-4.557, 4.288, -1.087], [0.0, 3.079, -1.02], [-9.115, 3.079, -1.02], [-6.076, 3.079, -1.02], [-3.038, 3.079, -1.02], [0.0, 5.69, -0.913], [-9.115, 5.69, -0.913], [-6.076, 5.69, -0.913], [-3.038, 5.69, -0.913], [-1.519, 4.504, 0.913], [-10.634, 4.504, 0.913], [-7.596, 4.504, 0.913], [-4.557, 4.504, 0.913], [-1.519, 1.308, 1.02], [-10.634, 1.308, 1.02], [-7.596, 1.308, 1.02], [-4.557, 1.308, 1.02], [0.0, 0.099, 1.087], [-9.115, 0.099, 1.087], [-6.076, 0.099, 1.087], [-3.038, 0.099, 1.087], [-1.519, 2.918, 1.897], [-10.634, 2.918, 1.897], [-7.596, 2.918, 1.897], [-4.557, 2.918, 1.897], [0.0, 2.961, 2.931], [-9.115, 2.961, 2.931], [-6.076, 2.961, 2.931], [-3.038, 2.961, 2.931], [0.0, 5.772, 3.02], [-9.115, 5.772, 3.02], [-6.076, 5.772, 3.02], [-3.038, 5.772, 3.02], [-10.634, 0.006, 4.054], [-7.596, 0.006, 4.054], [-4.557, 0.006, 4.054], [-1.519, 0.006, 4.054], [0.0, 2.826, 4.864], [-9.115, 2.826, 4.864], [-6.076, 2.826, 4.864], [-3.038, 2.826, 4.864], [-10.634, 1.616, 4.931], [-7.596, 1.616, 4.931], [-4.557, 1.616, 4.931], [-1.519, 1.616, 4.931], [-10.63, 4.227, 5.04], [-7.588, 4.227, 5.042], [-4.576, 4.229, 5.044], [-1.516, 4.223, 5.028], [-3.026, 3.045, 6.846], [-9.1, 3.038, 6.872], [-0.006, 3.046, 6.869], [-6.092, 3.039, 6.905], [-3.027, 5.666, 6.918], [-9.098, 5.662, 6.963], [-0.004, 5.645, 6.97], [-6.091, 5.656, 7.035], [-4.551, 4.463, 7.025], [-1.526, 4.445, 7.023], [-10.618, 4.456, 7.026], [-7.599, 4.439, 7.053], [-3.038, 1.454, 7.818], [-0.021, 1.452, 7.835], [-9.081, 1.453, 7.863], [-6.104, 1.461, 7.936], [-10.635, 1.478, 8.836], [-4.528, 1.483, 8.88], [-1.537, 1.473, 8.891], [-4.495, 4.328, 8.933], [-10.604, 4.327, 8.951], [-1.533, 4.338, 8.97], [-7.623, 1.481, 9.002], [-7.62, 4.333, 9.018], [-6.028, 4.36, 9.936], [-12.139, 4.352, 9.939], [-3.032, 4.349, 10.037], [-9.132, 4.347, 10.064], [-10.655, 1.45, 10.741], [-4.534, 1.46, 10.821], [-5.946, 0.132, 10.86], [-12.124, 0.166, 10.837], [-1.54, 1.456, 10.845], [-5.93, 2.797, 10.881], [-12.126, 2.736, 10.854], [-3.035, 0.148, 10.985], [-7.652, 1.446, 11.022], [-3.032, 2.758, 11.007], [-9.236, 0.14, 11.013], [-9.244, 2.76, 11.033], [-6.64, 0.059, 12.976], [-0.53, 2.965, 12.987], [-6.669, 2.849, 12.96], [-0.576, 5.755, 12.963], [-3.294, 0.046, 13.361], [-3.242, 2.881, 13.365], [-9.39, 2.956, 13.367], [-9.341, 5.77, 13.362], [-5.113, 1.484, 14.403], [-11.155, 4.384, 14.441], [-5.107, 4.334, 14.524], [-11.193, 1.423, 14.531], [-7.635, 4.35, 14.82], [-1.575, 1.446, 14.829], [-1.543, 4.368, 14.92], [-7.642, 1.46, 14.928], [-3.429, 2.914, 16.02], [-9.519, 5.83, 16.03], [-3.442, -0.004, 16.021], [-9.532, 2.883, 16.027], [-12.1, 2.912, 16.561], [-6.023, 0.02, 16.545], [-12.093, 5.802, 16.568], [-6.016, 2.89, 16.55], [-1.858, 4.362, 17.6], [-7.929, 1.459, 17.606], [-1.848, 1.45, 17.646], [-7.92, 4.354, 17.634], [-4.396, 4.361, 18.106], [-10.475, 1.457, 18.124], [-4.364, 1.449, 18.111], [-10.44, 4.351, 18.114], [-6.281, 0.014, 19.227], [-0.206, 2.928, 19.227], [-6.279, 2.887, 19.221], [-0.205, 5.781, 19.223], [-2.752, 2.928, 19.711], [-8.83, 0.014, 19.71], [-2.752, 5.782, 19.717], [-8.829, 2.887, 19.718], [-4.671, 4.353, 20.825], [-10.747, 1.451, 20.827], [-4.635, 1.454, 20.814], [-10.714, 4.358, 20.831], [-7.19, 4.356, 21.304], [-1.11, 1.452, 21.292], [-7.181, 1.455, 21.332], [-1.1, 4.357, 21.338], [-9.09, 0.018, 22.391], [-3.013, 2.911, 22.377], [-9.092, 2.889, 22.389], [-3.016, 5.801, 22.374]]}}, {"contact_face": "(0001)", "contact_strains_percent": [6.4, -3.6], "area_angstrom2": 52.9, "formula": "Ga48Mo16O72Rh48", "electron_barrier_eV": 0.37, "hole_barrier_eV": 3.81, "interface_energy_J_per_m2": 2.47, "k_mesh": [6, 4, 1], "largest_force_eV_per_angstrom": 0.101, "relaxation_settled": true, "thickest_mixed_layer_angstrom": 0.0, "contact_atoms": 64, "contact_atoms_over_3.6_angstrom_from_the_semiconductors": 48, "structure_from_the_learned_potential": {"lattice_angstrom": [[0.0, 5.808, 0.0], [-9.115, 0.0, 0.0], [-3.378, -1.479, 41.576]], "species": ["Mo", "Rh", "Rh", "Rh", "Rh", "Mo", "Rh", "Rh", "Rh", "Rh", "Rh", "Mo", "Mo", "Rh", "Rh", "Rh", "O", "O", "Ga", "O", "O", "O", "Ga", "Ga", "O", "Ga", "Ga", "Ga", "O", "O", "O", "O", "O", "O", "Ga", "Ga", "Ga", "Ga", "Ga", "Ga", "O", "O", "O", "O", "O", "O", "O", "O", "O", "O", "O", "O", "Ga", "Ga", "Ga", "Ga", "Ga", "Ga", "O", "O", "O", "O", "O", "O", "Ga", "Ga", "Ga", "Ga", "Ga", "Ga", "O", "O", "O", "O", "O", "O", "O", "O", "O", "O", "O", "O", "Ga", "Ga", "Ga", "Ga", "Ga", "Ga", "O", "O", "O", "O", "O", "O", "Ga", "Ga", "Ga", "Ga", "Ga", "Ga", "O", "O", "O", "O", "O", "O", "O", "O", "O", "O", "O", "O", "Ga", "Ga", "Ga", "Ga", "Ga", "Ga", "O", "O", "O", "O", "O", "O", "Ga", "Ga", "Ga", "Ga", "O", "Ga", "O", "O", "O", "Ga", "O", "O", "Rh", "Rh", "Rh", "Mo", "Mo", "Rh", "Rh", "Rh", "Rh", "Rh", "Mo", "Rh", "Rh", "Rh", "Rh", "Mo", "Mo", "Mo", "Rh", "Rh", "Rh", "Rh", "Rh", "Rh", "Mo", "Mo", "Rh", "Rh", "Rh", "Rh", "Rh", "Rh", "Mo", "Mo", "Rh", "Rh", "Rh", "Rh", "Rh", "Rh", "Mo", "Mo", "Rh", "Rh", "Rh", "Rh", "Rh", "Rh"], "cartesian_positions_angstrom": [[-3.664, 4.77, -15.416], [-3.587, 1.713, -15.458], [-1.315, 3.295, -15.441], [-1.302, 0.271, -15.416], [-5.865, 3.184, -15.354], [-8.2, 1.844, -15.304], [-8.126, 4.72, -15.343], [-5.918, 0.341, -15.331], [-2.977, 3.238, -13.452], [-2.882, 0.249, -13.344], [-0.69, 1.869, -13.287], [-5.083, 1.65, -13.291], [-0.683, 4.6, -13.277], [-7.48, 3.261, -13.236], [-7.512, 0.49, -13.205], [-5.162, 4.735, -13.218], [-1.158, 4.452, -11.186], [-4.704, 1.591, -11.097], [-3.11, 2.926, -10.999], [-4.684, 4.244, -10.985], [-1.502, 1.721, -10.971], [-7.593, 1.496, -10.94], [-9.05, 2.885, -10.833], [-6.139, 2.895, -10.752], [-7.56, 4.149, -10.813], [-1.472, 0.097, -10.073], [-4.577, 0.022, -10.044], [-7.594, 5.759, -9.919], [-3.02, 0.05, -9.092], [-3.057, 2.936, -9.049], [-6.045, 0.052, -8.959], [-0.021, 0.067, -8.957], [-0.001, 2.902, -8.909], [-6.076, 2.858, -8.857], [-1.553, 2.923, -7.918], [-4.525, 2.928, -7.873], [-7.612, 2.913, -7.82], [-3.03, 5.76, -7.055], [-6.065, 5.738, -7.022], [-0.018, 5.734, -7.026], [-1.545, 4.525, -7.028], [-4.53, 4.54, -7.02], [-7.597, 4.541, -6.998], [-1.547, 1.35, -6.923], [-4.524, 1.344, -6.91], [-7.6, 1.327, -6.876], [-3.034, 0.152, -5.068], [-0.016, 0.148, -5.072], [-6.065, 0.15, -5.07], [-3.038, 2.77, -4.931], [0.0, 2.77, -4.931], [-6.076, 2.77, -4.931], [-1.519, 1.561, -4.864], [-7.596, 1.561, -4.864], [-4.557, 1.561, -4.864], [-3.038, 4.38, -4.054], [0.0, 4.38, -4.054], [-6.076, 4.38, -4.054], [-1.519, 4.423, -3.02], [-7.596, 4.423, -3.02], [-4.557, 4.423, -3.02], [-1.519, 1.426, -2.931], [-7.596, 1.426, -2.931], [-4.557, 1.426, -2.931], [0.0, 1.469, -1.897], [-6.076, 1.469, -1.897], [-3.038, 1.469, -1.897], [-1.519, 4.288, -1.087], [-7.596, 4.288, -1.087], [-4.557, 4.288, -1.087], [0.0, 3.079, -1.02], [-6.076, 3.079, -1.02], [-3.038, 3.079, -1.02], [0.0, 5.69, -0.913], [-6.076, 5.69, -0.913], [-3.038, 5.69, -0.913], [-1.519, 4.504, 0.913], [-7.596, 4.504, 0.913], [-4.557, 4.504, 0.913], [-1.519, 1.308, 1.02], [-7.596, 1.308, 1.02], [-4.557, 1.308, 1.02], [0.0, 0.099, 1.087], [-6.076, 0.099, 1.087], [-3.038, 0.099, 1.087], [-1.519, 2.918, 1.897], [-7.596, 2.918, 1.897], [-4.557, 2.918, 1.897], [0.0, 2.961, 2.931], [-6.076, 2.961, 2.931], [-3.038, 2.961, 2.931], [0.0, 5.772, 3.02], [-6.076, 5.772, 3.02], [-3.038, 5.772, 3.02], [-7.596, 0.006, 4.054], [-4.557, 0.006, 4.054], [-1.519, 0.006, 4.054], [0.0, 2.826, 4.864], [-6.076, 2.826, 4.864], [-3.038, 2.826, 4.864], [-7.596, 1.616, 4.931], [-4.557, 1.616, 4.931], [-1.519, 1.616, 4.931], [-7.577, 4.236, 5.07], [-4.562, 4.236, 5.07], [-1.531, 4.236, 5.068], [0.002, 3.052, 6.883], [-3.065, 3.044, 6.908], [-6.05, 3.038, 6.921], [-9.112, 5.647, 6.969], [-3.074, 5.656, 7.027], [-6.048, 5.67, 7.046], [-1.534, 4.461, 7.021], [-7.579, 4.46, 7.024], [-4.567, 4.434, 7.057], [-9.097, 1.455, 7.81], [-3.073, 1.467, 7.873], [-6.041, 1.47, 7.922], [-1.517, 1.44, 8.851], [-7.598, 1.485, 8.904], [-7.573, 4.329, 8.955], [-1.547, 4.32, 8.957], [-4.538, 1.522, 9.052], [-4.572, 4.34, 9.095], [0.002, 4.28, 9.927], [-3.014, 4.35, 10.046], [-6.122, 4.428, 10.069], [-1.456, 1.426, 10.743], [-0.037, 2.682, 10.856], [-7.66, 1.419, 10.825], [0.0, 0.039, 10.902], [-6.093, 0.255, 10.944], [-2.902, 2.776, 11.012], [-4.482, 1.454, 11.002], [-2.887, 0.12, 11.078], [-6.444, 2.984, 11.197], [-2.437, 3.278, 13.22], [-0.073, 4.812, 13.22], [-0.132, 1.788, 13.234], [-6.908, 3.123, 13.276], [-2.51, 0.165, 13.288], [-6.91, 0.404, 13.28], [-4.725, 4.589, 13.342], [-4.607, 1.75, 13.454], [-1.676, 4.671, 15.338], [-8.584, 3.232, 15.349], [-8.517, 0.379, 15.299], [-1.739, 1.704, 15.353], [-6.301, 4.602, 15.418], [-6.276, 1.818, 15.44], [-4.01, 0.23, 15.463], [-3.94, 3.301, 15.416], [-2.445, 0.306, 17.566], [-7.034, 3.222, 17.572], [-0.146, 4.721, 17.541], [-4.696, 1.809, 17.559], [-6.962, 0.317, 17.563], [-2.39, 3.231, 17.554], [-0.157, 1.741, 17.535], [-4.721, 4.626, 17.598], [-8.517, 0.328, 19.697], [-3.951, 3.216, 19.716], [-1.707, 1.733, 19.706], [-6.276, 4.639, 19.722], [-4.013, 0.326, 19.715], [-8.583, 3.219, 19.708], [-1.704, 4.712, 19.71], [-6.263, 1.804, 19.71], [-2.46, 0.324, 21.88], [-7.026, 3.213, 21.861], [-0.154, 4.711, 21.867], [-4.709, 1.803, 21.869], [-6.963, 0.326, 21.864], [-2.392, 3.22, 21.87], [-0.155, 1.733, 21.873], [-4.701, 4.639, 21.857], [-8.532, 0.308, 24.012], [-3.943, 3.228, 24.005], [-1.707, 1.74, 24.045], [-6.257, 4.625, 23.982], [-4.014, 0.313, 24.015], [-8.586, 3.23, 24.024], [-1.711, 4.72, 24.037], [-6.277, 1.809, 24.018]]}, "structure_relaxed_in_r2scan": {"lattice_angstrom": [[0.0, 5.808, 0.0], [-9.115, 0.0, 0.0], [-3.438, -1.479, 41.498]], "species": ["Mo", "Rh", "Rh", "Rh", "Rh", "Mo", "Rh", "Rh", "Rh", "Rh", "Rh", "Mo", "Mo", "Rh", "Rh", "Rh", "O", "O", "Ga", "O", "O", "O", "Ga", "Ga", "O", "Ga", "Ga", "Ga", "O", "O", "O", "O", "O", "O", "Ga", "Ga", "Ga", "Ga", "Ga", "Ga", "O", "O", "O", "O", "O", "O", "O", "O", "O", "O", "O", "O", "Ga", "Ga", "Ga", "Ga", "Ga", "Ga", "O", "O", "O", "O", "O", "O", "Ga", "Ga", "Ga", "Ga", "Ga", "Ga", "O", "O", "O", "O", "O", "O", "O", "O", "O", "O", "O", "O", "Ga", "Ga", "Ga", "Ga", "Ga", "Ga", "O", "O", "O", "O", "O", "O", "Ga", "Ga", "Ga", "Ga", "Ga", "Ga", "O", "O", "O", "O", "O", "O", "O", "O", "O", "O", "O", "O", "Ga", "Ga", "Ga", "Ga", "Ga", "Ga", "O", "O", "O", "O", "O", "O", "Ga", "Ga", "Ga", "Ga", "O", "Ga", "O", "O", "O", "Ga", "O", "O", "Rh", "Rh", "Rh", "Mo", "Mo", "Rh", "Rh", "Rh", "Rh", "Rh", "Mo", "Rh", "Rh", "Rh", "Rh", "Mo", "Mo", "Mo", "Rh", "Rh", "Rh", "Rh", "Rh", "Rh", "Mo", "Mo", "Rh", "Rh", "Rh", "Rh", "Rh", "Rh", "Mo", "Mo", "Rh", "Rh", "Rh", "Rh", "Rh", "Rh", "Mo", "Mo", "Rh", "Rh", "Rh", "Rh", "Rh", "Rh"], "cartesian_positions_angstrom": [[-3.628, 4.771, -15.379], [-3.539, 1.742, -15.438], [-1.268, 3.31, -15.428], [-1.249, 0.269, -15.42], [-5.817, 3.192, -15.341], [-8.17, 1.837, -15.294], [-8.08, 4.733, -15.308], [-5.863, 0.358, -15.307], [-2.917, 3.274, -13.428], [-2.848, 0.291, -13.352], [-0.645, 1.927, -13.28], [-5.024, 1.654, -13.293], [-0.606, 4.619, -13.253], [-7.438, 3.256, -13.251], [-7.478, 0.5, -13.206], [-5.138, 4.739, -13.202], [-1.021, 4.581, -11.208], [-4.715, 1.571, -11.045], [-3.158, 2.887, -11.031], [-4.74, 4.238, -10.97], [-1.509, 1.753, -10.897], [-7.598, 1.475, -10.94], [-9.06, 2.903, -10.859], [-6.151, 2.87, -10.735], [-7.551, 4.125, -10.77], [-1.465, 0.126, -10.031], [-4.593, -0.005, -10.019], [-7.604, 5.748, -9.916], [-3.027, 0.034, -9.06], [-3.073, 2.943, -9.021], [-6.062, 0.038, -8.923], [-0.011, 0.069, -8.909], [-0.008, 2.914, -8.896], [-6.085, 2.843, -8.826], [-1.563, 2.926, -7.926], [-4.533, 2.929, -7.865], [-7.625, 2.915, -7.819], [-3.034, 5.753, -7.056], [-6.073, 5.731, -7.014], [-0.018, 5.726, -7.012], [-1.549, 4.519, -6.995], [-4.536, 4.534, -6.978], [-7.602, 4.527, -6.944], [-1.553, 1.352, -6.898], [-4.528, 1.34, -6.88], [-7.604, 1.328, -6.845], [-3.035, 0.159, -5.039], [-0.02, 0.157, -5.039], [-6.068, 0.159, -5.038], [-3.038, 2.77, -4.931], [0.0, 2.77, -4.931], [-6.076, 2.77, -4.931], [-1.519, 1.561, -4.864], [-7.596, 1.561, -4.864], [-4.557, 1.561, -4.864], [-3.038, 4.38, -4.054], [0.0, 4.38, -4.054], [-6.076, 4.38, -4.054], [-1.519, 4.423, -3.02], [-7.596, 4.423, -3.02], [-4.557, 4.423, -3.02], [-1.519, 1.426, -2.931], [-7.596, 1.426, -2.931], [-4.557, 1.426, -2.931], [0.0, 1.469, -1.897], [-6.076, 1.469, -1.897], [-3.038, 1.469, -1.897], [-1.519, 4.288, -1.087], [-7.596, 4.288, -1.087], [-4.557, 4.288, -1.087], [0.0, 3.079, -1.02], [-6.076, 3.079, -1.02], [-3.038, 3.079, -1.02], [0.0, 5.69, -0.913], [-6.076, 5.69, -0.913], [-3.038, 5.69, -0.913], [-1.519, 4.504, 0.913], [-7.596, 4.504, 0.913], [-4.557, 4.504, 0.913], [-1.519, 1.308, 1.02], [-7.596, 1.308, 1.02], [-4.557, 1.308, 1.02], [0.0, 0.099, 1.087], [-6.076, 0.099, 1.087], [-3.038, 0.099, 1.087], [-1.519, 2.918, 1.897], [-7.596, 2.918, 1.897], [-4.557, 2.918, 1.897], [0.0, 2.961, 2.931], [-6.076, 2.961, 2.931], [-3.038, 2.961, 2.931], [0.0, 5.772, 3.02], [-6.076, 5.772, 3.02], [-3.038, 5.772, 3.02], [-7.596, 0.006, 4.054], [-4.557, 0.006, 4.054], [-1.519, 0.006, 4.054], [0.0, 2.826, 4.864], [-6.076, 2.826, 4.864], [-3.038, 2.826, 4.864], [-7.596, 1.616, 4.931], [-4.557, 1.616, 4.931], [-1.519, 1.616, 4.931], [-7.573, 4.228, 5.04], [-4.56, 4.227, 5.04], [-1.526, 4.227, 5.038], [0.007, 3.05, 6.853], [-3.056, 3.041, 6.879], [-6.046, 3.034, 6.895], [-9.102, 5.66, 6.919], [-3.066, 5.653, 6.986], [-6.039, 5.674, 7.017], [-1.52, 4.466, 7.016], [-7.574, 4.466, 7.014], [-4.56, 4.431, 7.06], [-9.08, 1.453, 7.811], [-3.059, 1.457, 7.865], [-6.03, 1.467, 7.936], [-1.503, 1.416, 8.825], [-7.59, 1.488, 8.898], [-7.581, 4.335, 8.912], [-1.527, 4.312, 8.923], [-4.515, 1.524, 9.024], [-4.562, 4.326, 9.065], [0.013, 4.259, 9.925], [-2.996, 4.317, 10.023], [-6.126, 4.454, 10.03], [-1.438, 1.393, 10.732], [-0.041, 2.651, 10.816], [-7.642, 1.428, 10.862], [0.009, 0.006, 10.914], [-6.076, 0.285, 10.866], [-2.844, 2.763, 10.995], [-4.43, 1.412, 11.033], [-2.875, 0.096, 11.031], [-6.574, 3.116, 11.226], [-2.455, 3.27, 13.21], [-0.112, 4.831, 13.223], [-0.162, 1.786, 13.258], [-6.98, 3.144, 13.263], [-2.562, 0.174, 13.302], [-6.953, 0.458, 13.286], [-4.744, 4.632, 13.36], [-4.671, 1.791, 13.432], [-1.724, 4.685, 15.319], [-8.618, 3.252, 15.321], [-8.533, 0.366, 15.303], [-1.77, 1.719, 15.349], [-6.34, 4.604, 15.428], [-6.316, 1.828, 15.439], [-4.045, 0.266, 15.449], [-3.963, 3.296, 15.385], [-2.469, 0.303, 17.547], [-7.056, 3.221, 17.557], [-0.156, 4.715, 17.534], [-4.708, 1.805, 17.54], [-6.975, 0.315, 17.551], [-2.413, 3.227, 17.535], [-0.159, 1.755, 17.508], [-4.721, 4.63, 17.574], [-8.54, 0.32, 19.666], [-3.973, 3.208, 19.689], [-1.735, 1.743, 19.677], [-6.304, 4.647, 19.692], [-4.037, 0.32, 19.689], [-8.609, 3.209, 19.679], [-1.739, 4.69, 19.685], [-6.297, 1.788, 19.684], [-2.481, 0.32, 21.842], [-7.048, 3.207, 21.819], [-0.166, 4.689, 21.823], [-4.723, 1.786, 21.824], [-6.984, 0.32, 21.818], [-2.412, 3.21, 21.828], [-0.171, 1.742, 21.832], [-4.716, 4.647, 21.817], [-8.552, 0.302, 23.96], [-3.966, 3.221, 23.949], [-1.75, 1.754, 24.0], [-6.302, 4.63, 23.933], [-4.047, 0.314, 23.959], [-8.612, 3.226, 23.972], [-1.752, 4.713, 23.974], [-6.315, 1.803, 23.967]]}}, {"contact_face": "(10-10)", "contact_strains_percent": [5.7, -6.0], "area_angstrom2": 70.6, "formula": "Ga64Mo18O96Rh54", "electron_barrier_eV": 0.61, "hole_barrier_eV": 3.57, "interface_energy_J_per_m2": 2.61, "k_mesh": [4, 4, 1], "largest_force_eV_per_angstrom": 0.1, "relaxation_settled": true, "thickest_mixed_layer_angstrom": 0.0, "contact_atoms": 72, "contact_atoms_over_3.6_angstrom_from_the_semiconductors": 48, "structure_from_the_learned_potential": {"lattice_angstrom": [[3.038, 5.808, 0.0], [-9.115, 5.808, 0.0], [-0.892, -2.541, 38.975]], "species": ["Rh", "Rh", "Rh", "Rh", "Rh", "Rh", "Rh", "Mo", "Mo", "Mo", "Rh", "Rh", "Rh", "Mo", "Rh", "Mo", "Mo", "Rh", "Rh", "Rh", "Rh", "Rh", "Rh", "Rh", "Ga", "O", "O", "O", "O", "O", "O", "O", "O", "Ga", "Ga", "Ga", "Ga", "Ga", "Ga", "Ga", "O", "O", "O", "O", "O", "O", "O", "O", "Ga", "Ga", "Ga", "Ga", "Ga", "Ga", "Ga", "Ga", "O", "O", "O", "O", "O", "O", "O", "O", "O", "O", "O", "O", "O", "O", "O", "O", "Ga", "Ga", "Ga", "Ga", "Ga", "Ga", "Ga", "Ga", "O", "O", "O", "O", "O", "O", "O", "O", "Ga", "Ga", "Ga", "Ga", "Ga", "Ga", "Ga", "Ga", "O", "O", "O", "O", "O", "O", "O", "O", "O", "O", "O", "O", "O", "O", "O", "O", "Ga", "Ga", "Ga", "Ga", "Ga", "Ga", "Ga", "Ga", "O", "O", "O", "O", "O", "O", "O", "O", "Ga", "Ga", "Ga", "Ga", "Ga", "Ga", "Ga", "Ga", "O", "O", "O", "O", "O", "O", "O", "O", "O", "O", "O", "O", "O", "O", "O", "O", "Ga", "Ga", "Ga", "Ga", "Ga", "Ga", "Ga", "Ga", "O", "O", "O", "O", "O", "O", "O", "O", "Ga", "Ga", "Ga", "Ga", "Ga", "Ga", "Ga", "O", "O", "O", "O", "O", "O", "O", "O", "Ga", "Rh", "Rh", "Rh", "Rh", "Rh", "Rh", "Rh", "Mo", "Mo", "Rh", "Mo", "Rh", "Rh", "Rh", "Mo", "Mo", "Mo", "Rh", "Rh", "Rh", "Rh", "Rh", "Rh", "Rh", "Rh", "Rh", "Rh", "Rh", "Rh", "Rh", "Mo", "Mo", "Mo", "Rh", "Rh", "Rh", "Rh", "Rh", "Rh", "Mo", "Mo", "Mo", "Rh", "Rh", "Rh", "Rh", "Rh", "Rh"], "cartesian_positions_angstrom": [[-5.398, 10.252, -16.34], [-1.332, 2.524, -16.346], [1.224, 3.414, -16.347], [-3.364, 6.402, -16.327], [-0.791, 7.306, -16.335], [-5.863, 5.352, -16.323], [1.463, 5.873, -15.57], [-1.06, 4.912, -15.431], [-8.162, 6.832, -15.426], [-3.086, 8.78, -15.377], [-5.658, 7.812, -15.504], [-3.566, 3.945, -15.502], [-7.177, 4.865, -13.994], [-4.625, 5.878, -14.044], [-2.06, 6.866, -13.99], [-2.562, 1.992, -14.046], [-6.669, 9.76, -14.038], [-0.045, 2.971, -13.952], [0.178, 5.464, -13.242], [-0.302, 0.484, -13.23], [-6.937, 7.388, -13.177], [-2.264, 4.331, -13.162], [-4.866, 3.596, -13.142], [-4.348, 8.147, -13.13], [0.002, 2.936, -10.997], [-7.53, 7.426, -11.045], [-1.582, 4.244, -11.027], [-1.526, 1.616, -11.02], [1.538, 4.236, -10.98], [-4.549, 7.459, -10.952], [-4.568, 4.208, -10.922], [-1.525, 7.444, -10.941], [-4.55, 10.025, -10.892], [-3.063, 2.861, -10.792], [-6.055, 8.805, -10.773], [-3.038, 8.735, -10.745], [1.522, 5.839, -10.018], [-4.556, 5.838, -10.028], [-1.527, 5.838, -10.03], [-7.584, 5.844, -10.027], [0.0, 2.907, -9.009], [-0.006, 5.848, -9.015], [0.01, 0.079, -9.012], [-3.043, 5.845, -9.003], [-6.068, 5.879, -9.001], [-3.033, 2.901, -8.892], [-6.081, 8.706, -8.88], [-3.039, 8.705, -8.845], [-1.484, 2.923, -7.889], [1.483, 2.928, -7.884], [-4.543, 2.927, -7.819], [-4.569, 8.74, -7.812], [0.001, 5.748, -7.041], [-6.082, 11.564, -7.04], [-6.078, 5.757, -7.036], [-3.031, 5.737, -7.035], [1.513, 4.542, -7.024], [-1.506, 4.53, -7.014], [-4.562, 10.365, -6.99], [-4.555, 4.546, -6.983], [-1.51, 1.346, -6.908], [-7.609, 7.16, -6.9], [-1.512, 7.137, -6.887], [-4.559, 7.142, -6.88], [-3.031, 5.958, -5.063], [0.008, 5.96, -5.064], [-6.082, 5.963, -5.061], [-0.006, 0.152, -5.064], [-3.038, 8.578, -4.931], [-3.038, 2.77, -4.931], [-6.076, 8.578, -4.931], [0.0, 2.77, -4.931], [-1.519, 7.369, -4.864], [-1.519, 1.561, -4.864], [-4.557, 7.369, -4.864], [-7.596, 7.369, -4.864], [-3.038, 4.38, -4.054], [0.0, 4.38, -4.054], [-6.076, 4.38, -4.054], [-6.076, 10.188, -4.054], [-1.519, 4.423, -3.02], [1.519, 4.423, -3.02], [-4.557, 4.423, -3.02], [-4.557, 10.231, -3.02], [-1.519, 7.234, -2.931], [-1.519, 1.426, -2.931], [-4.557, 7.234, -2.931], [-7.596, 7.234, -2.931], [0.0, 7.276, -1.897], [0.0, 1.469, -1.897], [-3.038, 7.276, -1.897], [-6.076, 7.276, -1.897], [-1.519, 4.288, -1.087], [1.519, 4.288, -1.087], [-4.557, 4.288, -1.087], [-4.557, 10.096, -1.087], [0.0, 3.079, -1.02], [-6.076, 8.886, -1.02], [-3.038, 3.079, -1.02], [-3.038, 8.886, -1.02], [0.0, 5.69, -0.913], [-6.076, 11.498, -0.913], [-3.038, 5.69, -0.913], [-6.076, 5.69, -0.913], [-1.519, 4.504, 0.913], [1.519, 4.504, 0.913], [-4.557, 4.504, 0.913], [-4.557, 10.312, 0.913], [-1.519, 7.116, 1.02], [-1.519, 1.308, 1.02], [-4.557, 7.116, 1.02], [-7.596, 7.116, 1.02], [0.0, 5.907, 1.087], [0.0, 0.099, 1.087], [-3.038, 5.907, 1.087], [-6.076, 5.907, 1.087], [-1.519, 2.918, 1.897], [1.519, 2.918, 1.897], [-4.557, 2.918, 1.897], [-4.557, 8.726, 1.897], [0.0, 2.961, 2.931], [-6.076, 8.769, 2.931], [-3.038, 2.961, 2.931], [-3.038, 8.769, 2.931], [0.0, 5.772, 3.02], [-6.076, 11.58, 3.02], [-3.038, 5.772, 3.02], [-6.076, 5.772, 3.02], [1.519, 5.814, 4.054], [-7.596, 5.814, 4.054], [-1.519, 5.814, 4.054], [-4.557, 5.814, 4.054], [0.0, 2.826, 4.864], [-6.076, 8.634, 4.864], [-3.038, 2.826, 4.864], [-3.038, 8.634, 4.864], [-7.596, 7.424, 4.931], [-4.557, 7.424, 4.931], [-1.519, 1.616, 4.931], [-1.519, 7.424, 4.931], [1.513, 4.236, 5.065], [-4.551, 10.04, 5.062], [-1.526, 4.234, 5.066], [-4.551, 4.234, 5.065], [-6.074, 8.86, 6.881], [-0.006, 3.056, 6.889], [-3.025, 8.841, 6.9], [-3.046, 3.04, 6.907], [-6.079, 11.455, 6.986], [-6.073, 5.636, 6.992], [-0.012, 5.662, 7.015], [-3.032, 5.649, 7.024], [-4.558, 10.246, 7.037], [1.511, 4.457, 7.037], [-4.554, 4.438, 7.04], [-1.521, 4.446, 7.041], [-6.064, 7.263, 7.814], [-0.013, 1.459, 7.821], [-3.003, 7.265, 7.881], [-0.033, 7.271, 7.886], [-7.594, 7.297, 8.845], [-4.552, 7.294, 8.881], [-1.525, 1.485, 8.891], [-4.565, 10.12, 9.003], [1.526, 4.348, 9.007], [-4.566, 4.304, 9.012], [-1.511, 4.344, 9.017], [-1.519, 7.286, 9.002], [-6.086, 4.349, 10.028], [-6.075, 10.163, 10.034], [0.01, 4.357, 10.034], [-3.04, 4.355, 10.021], [-7.593, 7.27, 10.746], [-4.58, 7.194, 10.775], [-1.496, 1.527, 10.791], [-6.083, 5.976, 10.892], [0.006, 2.746, 10.937], [0.014, 0.178, 10.928], [-6.082, 8.541, 10.953], [-3.053, 5.956, 10.983], [-3.039, 2.767, 11.021], [0.064, 5.953, 11.029], [-3.1, 8.57, 11.041], [-1.524, 7.256, 10.983], [-6.279, 7.836, 13.137], [0.319, 0.768, 13.142], [0.755, 5.846, 13.166], [-3.686, 8.593, 13.174], [-4.237, 3.872, 13.227], [-1.685, 4.706, 13.242], [-1.47, 7.202, 13.963], [-3.96, 6.222, 14.038], [-1.986, 2.379, 14.055], [-6.484, 5.309, 13.997], [-5.999, 10.108, 14.049], [0.552, 3.311, 13.998], [2.058, 6.232, 15.506], [-4.966, 8.173, 15.507], [-7.534, 7.204, 15.376], [-2.461, 9.153, 15.424], [-0.449, 5.263, 15.431], [-2.976, 4.304, 15.576], [1.858, 3.774, 16.329], [-4.761, 10.632, 16.328], [-5.225, 5.732, 16.34], [-0.177, 7.651, 16.349], [-0.719, 2.872, 16.341], [-2.734, 6.762, 16.351], [-1.716, 4.815, 17.896], [-3.749, 8.691, 17.896], [0.307, 0.942, 17.886], [0.843, 5.721, 17.893], [-4.228, 3.789, 17.898], [-6.251, 7.659, 17.892], [-1.458, 7.208, 18.766], [-6.516, 5.271, 18.763], [0.574, 3.332, 18.752], [-1.962, 2.364, 18.711], [-3.988, 6.24, 18.709], [-6.012, 10.109, 18.696], [-0.444, 5.272, 20.27], [-2.469, 9.142, 20.284], [-7.531, 7.204, 20.271], [2.091, 6.238, 20.212], [-2.978, 4.305, 20.225], [-5.002, 8.174, 20.214], [-0.684, 2.821, 21.082], [-2.706, 6.694, 21.091], [-4.726, 10.56, 21.08], [-0.206, 7.723, 21.086], [-5.264, 5.785, 21.085], [1.826, 3.847, 21.081]]}, "structure_relaxed_in_r2scan": {"lattice_angstrom": [[3.038, 5.808, 0.0], [-9.115, 5.808, 0.0], [-0.906, -2.549, 38.988]], "species": ["Rh", "Rh", "Rh", "Rh", "Rh", "Rh", "Rh", "Mo", "Mo", "Mo", "Rh", "Rh", "Rh", "Mo", "Rh", "Mo", "Mo", "Rh", "Rh", "Rh", "Rh", "Rh", "Rh", "Rh", "Ga", "O", "O", "O", "O", "O", "O", "O", "O", "Ga", "Ga", "Ga", "Ga", "Ga", "Ga", "Ga", "O", "O", "O", "O", "O", "O", "O", "O", "Ga", "Ga", "Ga", "Ga", "Ga", "Ga", "Ga", "Ga", "O", "O", "O", "O", "O", "O", "O", "O", "O", "O", "O", "O", "O", "O", "O", "O", "Ga", "Ga", "Ga", "Ga", "Ga", "Ga", "Ga", "Ga", "O", "O", "O", "O", "O", "O", "O", "O", "Ga", "Ga", "Ga", "Ga", "Ga", "Ga", "Ga", "Ga", "O", "O", "O", "O", "O", "O", "O", "O", "O", "O", "O", "O", "O", "O", "O", "O", "Ga", "Ga", "Ga", "Ga", "Ga", "Ga", "Ga", "Ga", "O", "O", "O", "O", "O", "O", "O", "O", "Ga", "Ga", "Ga", "Ga", "Ga", "Ga", "Ga", "Ga", "O", "O", "O", "O", "O", "O", "O", "O", "O", "O", "O", "O", "O", "O", "O", "O", "Ga", "Ga", "Ga", "Ga", "Ga", "Ga", "Ga", "Ga", "O", "O", "O", "O", "O", "O", "O", "O", "Ga", "Ga", "Ga", "Ga", "Ga", "Ga", "Ga", "O", "O", "O", "O", "O", "O", "O", "O", "Ga", "Rh", "Rh", "Rh", "Rh", "Rh", "Rh", "Rh", "Mo", "Mo", "Rh", "Mo", "Rh", "Rh", "Rh", "Mo", "Mo", "Mo", "Rh", "Rh", "Rh", "Rh", "Rh", "Rh", "Rh", "Rh", "Rh", "Rh", "Rh", "Rh", "Rh", "Mo", "Mo", "Mo", "Rh", "Rh", "Rh", "Rh", "Rh", "Rh", "Mo", "Mo", "Mo", "Rh", "Rh", "Rh", "Rh", "Rh", "Rh"], "cartesian_positions_angstrom": [[-5.388, 10.273, -16.357], [-1.317, 2.533, -16.368], [1.231, 3.415, -16.369], [-3.358, 6.412, -16.334], [-0.781, 7.293, -16.348], [-5.863, 5.36, -16.335], [1.475, 5.879, -15.588], [-1.056, 4.909, -15.421], [-8.147, 6.842, -15.414], [-3.074, 8.784, -15.39], [-5.646, 7.829, -15.502], [-3.56, 3.941, -15.498], [-7.188, 4.865, -14.018], [-4.617, 5.885, -14.059], [-2.044, 6.866, -14.0], [-2.521, 1.993, -14.077], [-6.675, 9.771, -14.064], [-0.015, 2.986, -13.875], [0.168, 5.51, -13.237], [-0.294, 0.479, -13.234], [-6.896, 7.384, -13.172], [-2.271, 4.325, -13.163], [-4.875, 3.63, -13.15], [-4.319, 8.133, -13.138], [0.0, 2.94, -11.094], [-7.503, 7.425, -11.027], [-1.618, 4.248, -11.01], [-1.543, 1.621, -10.971], [1.548, 4.233, -10.933], [-4.557, 7.458, -10.925], [-4.564, 4.209, -10.905], [-1.534, 7.464, -10.894], [-4.547, 10.011, -10.855], [-3.057, 2.86, -10.752], [-6.062, 8.805, -10.741], [-3.041, 8.736, -10.73], [1.52, 5.839, -9.998], [-4.56, 5.838, -10.009], [-1.535, 5.84, -10.017], [-7.584, 5.844, -10.018], [-0.002, 2.911, -8.999], [-0.015, 5.848, -8.988], [0.013, 0.073, -8.983], [-3.047, 5.846, -8.972], [-6.071, 5.868, -8.972], [-3.036, 2.911, -8.849], [-6.08, 8.703, -8.843], [-3.039, 8.711, -8.817], [-1.472, 2.927, -7.889], [1.47, 2.933, -7.888], [-4.547, 2.931, -7.803], [-4.568, 8.746, -7.8], [0.001, 5.745, -7.038], [-6.082, 11.562, -7.036], [-6.08, 5.758, -7.03], [-3.032, 5.731, -7.029], [1.512, 4.539, -6.992], [-1.507, 4.526, -6.978], [-4.562, 10.362, -6.948], [-4.559, 4.544, -6.942], [-1.51, 1.347, -6.884], [-7.61, 7.162, -6.877], [-1.515, 7.136, -6.861], [-4.559, 7.143, -6.856], [-3.032, 5.966, -5.038], [0.006, 5.967, -5.041], [-6.083, 5.971, -5.035], [-0.007, 0.16, -5.039], [-3.038, 8.578, -4.931], [-3.038, 2.77, -4.931], [-6.076, 8.578, -4.931], [0.0, 2.77, -4.931], [-1.519, 7.369, -4.864], [-1.519, 1.561, -4.864], [-4.557, 7.369, -4.864], [-7.596, 7.369, -4.864], [-3.038, 4.38, -4.054], [0.0, 4.38, -4.054], [-6.076, 4.38, -4.054], [-6.076, 10.188, -4.054], [-1.519, 4.423, -3.02], [1.519, 4.423, -3.02], [-4.557, 4.423, -3.02], [-4.557, 10.231, -3.02], [-1.519, 7.234, -2.931], [-1.519, 1.426, -2.931], [-4.557, 7.234, -2.931], [-7.596, 7.234, -2.931], [0.0, 7.276, -1.897], [0.0, 1.469, -1.897], [-3.038, 7.276, -1.897], [-6.076, 7.276, -1.897], [-1.519, 4.288, -1.087], [1.519, 4.288, -1.087], [-4.557, 4.288, -1.087], [-4.557, 10.096, -1.087], [0.0, 3.079, -1.02], [-6.076, 8.886, -1.02], [-3.038, 3.079, -1.02], [-3.038, 8.886, -1.02], [0.0, 5.69, -0.913], [-6.076, 11.498, -0.913], [-3.038, 5.69, -0.913], [-6.076, 5.69, -0.913], [-1.519, 4.504, 0.913], [1.519, 4.504, 0.913], [-4.557, 4.504, 0.913], [-4.557, 10.312, 0.913], [-1.519, 7.116, 1.02], [-1.519, 1.308, 1.02], [-4.557, 7.116, 1.02], [-7.596, 7.116, 1.02], [0.0, 5.907, 1.087], [0.0, 0.099, 1.087], [-3.038, 5.907, 1.087], [-6.076, 5.907, 1.087], [-1.519, 2.918, 1.897], [1.519, 2.918, 1.897], [-4.557, 2.918, 1.897], [-4.557, 8.726, 1.897], [0.0, 2.961, 2.931], [-6.076, 8.769, 2.931], [-3.038, 2.961, 2.931], [-3.038, 8.769, 2.931], [0.0, 5.772, 3.02], [-6.076, 11.58, 3.02], [-3.038, 5.772, 3.02], [-6.076, 5.772, 3.02], [1.519, 5.814, 4.054], [-7.596, 5.814, 4.054], [-1.519, 5.814, 4.054], [-4.557, 5.814, 4.054], [0.0, 2.826, 4.864], [-6.076, 8.634, 4.864], [-3.038, 2.826, 4.864], [-3.038, 8.634, 4.864], [-7.596, 7.424, 4.931], [-4.557, 7.424, 4.931], [-1.519, 1.616, 4.931], [-1.519, 7.424, 4.931], [1.513, 4.229, 5.038], [-4.551, 10.032, 5.036], [-1.525, 4.228, 5.042], [-4.55, 4.227, 5.039], [-6.075, 8.859, 6.856], [-0.004, 3.059, 6.861], [-3.024, 8.84, 6.877], [-3.047, 3.04, 6.884], [-6.075, 11.458, 6.943], [-6.072, 5.64, 6.949], [-0.012, 5.668, 6.979], [-3.03, 5.656, 6.992], [-4.554, 10.245, 7.03], [1.513, 4.463, 7.029], [-4.552, 4.441, 7.037], [-1.52, 4.45, 7.038], [-6.066, 7.257, 7.8], [-0.01, 1.456, 7.804], [-2.988, 7.262, 7.888], [-0.047, 7.268, 7.89], [-7.595, 7.292, 8.818], [-4.554, 7.3, 8.843], [-1.521, 1.476, 8.851], [-4.562, 10.134, 8.972], [1.529, 4.348, 8.972], [-4.571, 4.313, 8.983], [-1.505, 4.346, 8.988], [-1.517, 7.284, 9.0], [-6.088, 4.351, 10.018], [-6.074, 10.165, 10.01], [0.016, 4.354, 10.017], [-3.04, 4.355, 9.998], [-7.593, 7.268, 10.731], [-4.572, 7.198, 10.741], [-1.5, 1.527, 10.753], [-6.087, 5.992, 10.855], [0.015, 2.731, 10.895], [0.007, 0.178, 10.906], [-6.076, 8.545, 10.926], [-3.068, 5.961, 10.932], [-3.016, 2.766, 10.973], [0.1, 5.945, 11.01], [-3.131, 8.577, 11.027], [-1.52, 7.252, 11.094], [-6.304, 7.857, 13.137], [0.329, 0.744, 13.153], [0.76, 5.864, 13.162], [-3.73, 8.614, 13.174], [-4.246, 3.89, 13.234], [-1.67, 4.668, 13.238], [-1.499, 7.194, 13.875], [-3.946, 6.219, 14.062], [-2.023, 2.381, 14.079], [-6.469, 5.322, 14.02], [-6.001, 10.104, 14.059], [0.541, 3.32, 14.0], [2.053, 6.24, 15.499], [-4.975, 8.16, 15.502], [-7.549, 7.206, 15.39], [-2.474, 9.149, 15.413], [-0.451, 5.274, 15.422], [-2.981, 4.304, 15.588], [1.853, 3.769, 16.335], [-4.757, 10.628, 16.335], [-5.233, 5.717, 16.358], [-0.189, 7.649, 16.368], [-0.724, 2.889, 16.347], [-2.738, 6.767, 16.369], [-1.723, 4.816, 17.905], [-3.75, 8.689, 17.909], [0.297, 0.945, 17.879], [0.837, 5.716, 17.892], [-4.234, 3.79, 17.91], [-6.257, 7.656, 17.89], [-1.466, 7.208, 18.773], [-6.517, 5.272, 18.772], [0.568, 3.325, 18.754], [-1.968, 2.363, 18.725], [-3.99, 6.235, 18.726], [-6.016, 10.111, 18.71], [-0.444, 5.27, 20.263], [-2.473, 9.138, 20.278], [-7.536, 7.206, 20.263], [2.092, 6.234, 20.215], [-2.979, 4.308, 20.234], [-5.009, 8.169, 20.217], [-0.688, 2.817, 21.083], [-2.709, 6.688, 21.109], [-4.738, 10.56, 21.08], [-0.21, 7.725, 21.096], [-5.27, 5.786, 21.099], [1.823, 3.844, 21.078]]}}], "notes_on_the_results": {"notes": ["at electron barriers under 0.31 eV the Fermi level is inside r²SCAN's own conduction band, whose electrons may hold the barrier up", "the search could add or remove atoms at the chemical potentials given, as if from a reservoir, and the interface energy includes what that gained; had the two crystals been their only source, with pure elements left over, the same cells would give 2.48 J/m², or less if those elements reacted in turn", "the valence edge is the highest level on the k-mesh, without spin–orbit coupling, so the gap and the hole barrier may be a little over this method's converged values"]}, "run_times": ["structure search with the learned potential PET-MAD, 5 runs (168 to 232 atoms): 680 to 1,395 s each on 16 vCPUs (AMD EPYC, Intel Xeon).", "r²SCAN relaxation, 3 runs (184 to 232 atoms): 653 to 1,674 s each on 16 vCPUs (Intel Xeon).", "r²SCAN single point (232 atoms): 738 s on 60 vCPUs (Intel Xeon).", "r²SCAN single point, 2 runs (184 to 232 atoms): 334 to 359 s each on 60 vCPUs (Intel Xeon)."]}